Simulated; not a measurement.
{"material": "R-3m PdCoO₂(01-12) on Im-3m Mo(110)", "family": "joints between two conductors", "design": {"substrate": "Mo", "film": "PdCoO2", "fit": 1}, "method": "One abrupt interface between two stoichiometric slabs in vacuum, at 0 K, with the film strained to the substrate. Indices are on the axes of each space group's standard setting. Each crystal was relaxed beforehand in r²SCAN+rVV10 in VASP. The learned potential PET-MAD ranked its faces and endings, and with D3 chose the arrangement, and but for magnetic metals and some other magnets set the film's thinning and inner displacements and each slab's far face, which DFT holds as they are. r²SCAN+rVV10 in our DFT code (PAW, 480 eV, dipole correction) relaxed up to 6 Å on each side of the interface, and the same atoms of each slab alone, for up to three pairs of endings. The values are those of the pair with the highest work of separation less the cost of its two cuts, which is the potential's less what the bare slabs gain in DFT.", "check_against_measurements": {"summary": "The works were compared with published values for 30 pairs. The 6 pairs of solid elements, whose values rest on estimated surface energies, were 0.27 J/m² off (root mean square), but the 24 of a metal on a carbide, nitride or boride, mostly measured as liquid drops and then raised by 28% (the median by which the solid metals' calculated surface energies exceed their liquids' measured surface tensions), were 1.3 J/m² too high on average, and their differences hardly beat predicting none (1.15 against 1.26 J/m²). The work functions of 41 faces, nearly all of elements, were 0.31 eV off, and 0.11 eV too low on average. Works between other compounds, and the distance, are unchecked. About a fifth of the library was added after this comparison: most of its magnets, ordered alloys and semimetals, every crystal of over 24 atoms, and those with Pr, Nd or a noble gas.", "properties": {"work of separation": {"bar": "missed, with an error in a change of 1.18 J/m², against a bar of 0.45 and 1.44 for predicting no change", "least_change_taken_as_resolved": "1.45 J/m²"}, "contact potential": {"bar": "missed, with an error in a change of 0.41 eV, against a bar of 0.30 and 0.82 for predicting no change", "least_change_taken_as_resolved": "0.45 eV"}}}, "warnings": ["Nothing tests how far the two crystals would react in time, or whether this interface could be grown. Other faces, endings or oxygen contents can give very different values."], "substrate": {"formula": "Mo", "space_group": "Im-3m", "lattice_lengths_A": [3.149, 3.149, 3.149], "face": "(110)", "cells_in_the_ending": 1, "outer_planes_before_relaxing": "Mo, Mo at 2.2 Å", "bare_work_function_eV": 4.67}, "film": {"formula": "PdCoO2", "space_group": "R-3m", "lattice_lengths_A": [2.817, 2.817, 17.74], "face": "(01-12)", "cells_in_the_ending": 1, "outer_planes_before_relaxing": "O, PdCo at 0.5 Å, O at 1.1 Å, O at 2.4 Å", "on_the_relaxed_bare_face": "each element's outermost atom lies at a depth of 0.0 Å for O, 0.5 Å for Co and 0.5 Å for Pd", "note": "The lattice lengths are the unstrained crystal's, and the bare levels the strained film's.", "bare_work_function_eV": 5.0}, "fit": "4 cells of PdCoO₂(01-12) on 10 of Mo(110), with [2-201] along [3-31], in 70.1 Å² and 140 atoms; the film is strained by +1.8% and −0.3% in the plane and −0.5% along its normal", "values": {"work_of_separation_J_per_m2": 3.69, "shortest_distance_across_A": 1.99, "contact_potential_eV": 0.33}, "standard_errors": {}, "definitions": {"work_of_separation_J_per_m2": "The energy to part the interface into two relaxed slabs, with the film still strained.", "shortest_distance_across_A": "The shortest distance between an atom of the substrate and one of the film.", "contact_potential_eV": "The film's work function less the substrate's, on the bare faces that join."}, "search": ["the learned potential PET-MAD, with D3's dispersion, relaxed 32 placings, and has a work of separation of 3.91 J/m² for this one", "PdCoO₂ ends, before relaxing and in one cell of its face, in O, PdCo at 0.5 Å, O at 1.1 Å, O at 2.4 Å"], "other_endings": [], "bonding": "shortest distance across 1.99 Å (O–Mo, the film's atom first); contacts within 1.17 times their covalent radii and 0.7 Å of both atoms' shortest: O–Mo 7.1 per nm² at 1.99–2.24 Å, Co–Mo 10.0 per nm² at 2.60–3.08 Å, Pd–Mo 12.8 per nm² at 2.69–3.15 Å", "structure": {"cell_A": [[-4.545, 5.142, 0.0], [-9.09, -5.142, 0.0], [0.0, 0.0, 38.4]], "symbols": "Mo Mo Mo Mo Mo Mo Mo Mo Mo Mo Mo Mo Mo Mo Mo Mo Mo Mo Mo Mo Mo Mo Mo Mo Mo Mo Mo Mo Mo Mo Mo Mo Mo Mo Mo Mo Mo Mo Mo Mo Mo Mo Mo Mo Mo Mo Mo Mo Mo Mo Mo Mo Mo Mo Mo Mo Mo Mo Mo Mo O Co Pd O O Co Pd O O Co Pd O O Co Pd O O Co Pd O O Co Pd O O Co Pd O O Co Pd O O Co Pd O O Co Pd O O Co Pd O O Co Pd O O Co Pd O O Co Pd O O Co Pd O O Co Pd O O Co Pd O O Co Pd O O Co Pd O O Co Pd O", "substrate_atoms": 60, "positions_from_the_learned_potential_A": [[-9.09, -1.28, 7.64], [-10.0, -2.57, 9.76], [-9.09, -1.29, 11.99], [-9.99, -2.57, 14.2], [-9.1, -1.28, 16.44], [-10.03, -2.5, 18.6], [-10.0, 1.29, 7.64], [-10.91, -0.0, 9.76], [-10.0, 1.29, 11.99], [-10.91, 0.01, 14.21], [-10.01, 1.3, 16.43], [-10.92, -0.01, 18.57], [-6.36, -1.28, 7.64], [-7.27, -2.57, 9.76], [-6.36, -1.29, 11.99], [-7.27, -2.56, 14.21], [-6.37, -1.3, 16.45], [-7.25, -2.43, 18.6], [-7.27, 1.29, 7.64], [-8.18, -0.0, 9.76], [-7.27, 1.29, 11.99], [-8.17, 0.01, 14.21], [-7.27, 1.28, 16.44], [-8.23, 0.04, 18.56], [-3.64, -1.28, 7.64], [-9.09, 2.57, 9.76], [-3.64, -1.29, 11.99], [-4.54, -2.57, 14.21], [-3.64, -1.28, 16.45], [-9.02, 2.58, 18.64], [-4.55, 1.29, 7.64], [-5.45, -0.0, 9.76], [-4.54, 1.29, 11.99], [-5.45, 0.0, 14.2], [-4.54, 1.27, 16.41], [-5.37, 0.03, 18.61], [-5.45, 3.86, 7.64], [-6.36, 2.57, 9.76], [-5.45, 3.86, 11.99], [-6.36, 2.58, 14.21], [-5.44, 3.85, 16.44], [-6.39, 2.61, 18.52], [-1.82, 1.29, 7.64], [-2.73, -0.0, 9.76], [-1.82, 1.29, 11.99], [-2.72, -0.0, 14.21], [-1.82, 1.28, 16.44], [-2.68, 0.04, 18.61], [-11.82, -1.28, 7.64], [-3.64, 2.57, 9.76], [-11.82, -1.29, 11.99], [-3.63, 2.57, 14.2], [-11.82, -1.29, 16.39], [-3.6, 2.56, 18.59], [-8.18, -3.85, 7.64], [-4.54, 5.14, 9.76], [-8.18, -3.86, 11.99], [-9.09, -5.13, 14.21], [-8.2, -3.87, 16.44], [-9.08, -5.04, 18.57], [-6.4, 0.89, 30.76], [-6.81, 2.61, 30.24], [-4.67, 0.11, 30.22], [-8.52, 1.84, 29.83], [-6.5, 2.48, 28.44], [-8.14, 1.67, 27.96], [-4.72, 1.67, 27.93], [-4.09, -1.72, 27.44], [-7.71, 1.48, 26.12], [-3.66, -1.91, 25.61], [-5.94, 0.66, 25.61], [-5.3, -2.72, 25.1], [-7.81, 3.05, 23.77], [-9.45, 2.25, 23.27], [-6.03, 2.25, 23.28], [-4.26, 1.43, 22.8], [-9.05, 2.09, 21.41], [-3.8, 1.22, 20.88], [-7.27, 1.28, 20.91], [-5.47, 0.44, 20.53], [-7.54, -1.68, 30.76], [-7.94, 0.04, 30.24], [-5.81, -2.46, 30.22], [-9.66, -0.73, 29.83], [-7.64, -0.09, 28.44], [-9.28, -0.91, 27.96], [-5.86, -0.91, 27.93], [-9.77, 0.85, 27.44], [-8.85, -1.09, 26.12], [-9.35, 0.66, 25.61], [-7.08, -1.91, 25.61], [-10.98, -0.15, 25.1], [-8.95, 0.48, 23.77], [-10.58, -0.33, 23.26], [-7.17, -0.31, 23.29], [-5.4, -1.14, 22.82], [-10.15, -0.52, 21.41], [-4.98, -1.31, 20.9], [-8.37, -1.35, 20.95], [-6.58, -2.16, 20.45], [-8.68, -4.25, 30.76], [-9.08, -2.53, 30.24], [-11.49, 0.11, 30.22], [-1.71, 1.84, 29.83], [-8.78, -2.66, 28.44], [-10.41, -3.48, 27.96], [-7.0, -3.48, 27.93], [-10.9, -1.72, 27.44], [-9.99, -3.67, 26.12], [-10.48, -1.91, 25.61], [-8.21, -4.48, 25.61], [-3.03, 2.42, 25.1], [-10.08, -2.09, 23.77], [-2.62, 2.24, 23.27], [-8.3, -2.9, 23.3], [-11.09, 1.43, 22.77], [-2.19, 2.02, 21.44], [-10.61, 1.22, 20.84], [-9.47, -3.91, 20.96], [-12.22, 0.3, 20.23], [-5.27, 3.46, 30.76], [-1.13, 0.04, 30.24], [-3.54, 2.68, 30.22], [-2.84, -0.73, 29.83], [-0.82, -0.09, 28.44], [-2.46, -0.91, 27.96], [-12.68, -0.91, 27.93], [-2.95, 0.85, 27.44], [-2.03, -1.09, 26.12], [-2.53, 0.66, 25.61], [-4.8, 3.23, 25.61], [-4.16, -0.15, 25.1], [-2.12, 0.47, 23.77], [-3.76, -0.33, 23.28], [-4.88, 4.8, 23.28], [-12.21, -1.15, 22.74], [-3.35, -0.52, 21.41], [-11.7, -1.41, 20.83], [-6.09, 3.84, 20.92], [-4.28, 2.96, 20.41]], "relaxed_positions_A": [[-9.09, -1.28, 7.64], [-10.0, -2.57, 9.76], [-9.09, -1.29, 11.99], [-9.99, -2.57, 14.21], [-9.11, -1.27, 16.42], [-10.04, -2.47, 18.66], [-10.0, 1.29, 7.64], [-10.91, -0.0, 9.76], [-10.0, 1.29, 11.99], [-10.91, 0.01, 14.21], [-9.99, 1.31, 16.44], [-10.93, -0.01, 18.6], [-6.36, -1.28, 7.64], [-7.27, -2.57, 9.76], [-6.36, -1.29, 11.99], [-7.27, -2.56, 14.22], [-6.37, -1.28, 16.45], [-7.26, -2.41, 18.61], [-7.27, 1.29, 7.64], [-8.18, -0.0, 9.76], [-7.27, 1.29, 11.99], [-8.17, 0.01, 14.21], [-7.26, 1.28, 16.42], [-8.23, 0.05, 18.61], [-3.64, -1.28, 7.64], [-9.09, 2.57, 9.76], [-3.64, -1.29, 11.99], [-4.55, -2.57, 14.21], [-3.61, -1.27, 16.44], [-9.01, 2.57, 18.64], [-4.55, 1.29, 7.64], [-5.45, -0.0, 9.76], [-4.54, 1.29, 11.99], [-5.44, 0.01, 14.2], [-4.53, 1.28, 16.41], [-5.37, 0.02, 18.59], [-5.45, 3.86, 7.64], [-6.36, 2.57, 9.76], [-5.45, 3.86, 11.99], [-6.36, 2.58, 14.21], [-5.44, 3.85, 16.43], [-6.41, 2.62, 18.57], [-1.82, 1.29, 7.64], [-2.73, -0.0, 9.76], [-1.82, 1.29, 11.99], [-2.72, -0.0, 14.21], [-1.82, 1.3, 16.45], [-2.67, 0.05, 18.65], [-11.82, -1.28, 7.64], [-3.64, 2.57, 9.76], [-11.82, -1.29, 11.99], [-3.62, 2.58, 14.21], [-11.81, -1.27, 16.4], [-3.59, 2.55, 18.62], [-8.18, -3.85, 7.64], [-4.54, 5.14, 9.76], [-8.18, -3.86, 11.99], [-9.09, -5.13, 14.22], [-8.2, -3.84, 16.45], [-9.13, -5.05, 18.57], [-6.45, 0.88, 30.76], [-6.85, 2.6, 30.25], [-4.72, 0.1, 30.22], [-8.57, 1.83, 29.84], [-6.55, 2.47, 28.44], [-8.18, 1.66, 27.97], [-4.77, 1.65, 27.93], [-4.13, -1.73, 27.45], [-7.76, 1.47, 26.13], [-3.71, -1.92, 25.62], [-5.98, 0.65, 25.62], [-5.35, -2.73, 25.11], [-7.83, 3.04, 23.79], [-9.48, 2.23, 23.28], [-6.05, 2.23, 23.3], [-4.28, 1.42, 22.8], [-9.06, 2.07, 21.42], [-3.84, 1.21, 20.9], [-7.29, 1.27, 20.94], [-5.51, 0.43, 20.53], [-7.58, -1.69, 30.76], [-7.99, 0.03, 30.25], [-5.85, -2.48, 30.22], [-9.7, -0.75, 29.84], [-7.69, -0.1, 28.44], [-9.32, -0.92, 27.97], [-5.91, -0.92, 27.93], [-9.81, 0.84, 27.45], [-8.9, -1.1, 26.13], [-9.39, 0.65, 25.62], [-7.12, -1.92, 25.62], [-11.03, -0.16, 25.11], [-8.97, 0.47, 23.78], [-10.61, -0.35, 23.28], [-7.19, -0.34, 23.31], [-5.42, -1.15, 22.82], [-10.16, -0.54, 21.44], [-5.01, -1.33, 20.9], [-8.39, -1.36, 21.0], [-6.63, -2.19, 20.5], [-8.72, -4.26, 30.76], [-9.13, -2.54, 30.25], [-11.53, 0.1, 30.22], [-1.75, 1.83, 29.84], [-8.82, -2.67, 28.44], [-10.46, -3.49, 27.97], [-7.04, -3.49, 27.93], [-10.95, -1.73, 27.45], [-10.03, -3.68, 26.13], [-10.53, -1.92, 25.62], [-8.26, -4.49, 25.62], [-3.07, 2.41, 25.12], [-10.1, -2.11, 23.79], [-2.65, 2.22, 23.28], [-8.32, -2.93, 23.32], [-11.11, 1.4, 22.78], [-2.2, 2.0, 21.46], [-10.62, 1.21, 20.88], [-9.49, -3.93, 20.99], [-12.24, 0.31, 20.28], [-5.31, 3.45, 30.76], [-1.17, 0.03, 30.25], [-3.58, 2.67, 30.22], [-2.89, -0.75, 29.84], [-0.87, -0.1, 28.44], [-2.5, -0.92, 27.97], [-12.72, -0.92, 27.93], [-3.0, 0.84, 27.45], [-2.08, -1.1, 26.13], [-2.57, 0.65, 25.62], [-4.85, 3.22, 25.62], [-4.21, -0.16, 25.11], [-2.14, 0.46, 23.79], [-3.79, -0.34, 23.28], [-4.9, 4.79, 23.31], [-12.23, -1.16, 22.77], [-3.37, -0.53, 21.42], [-11.72, -1.41, 20.86], [-6.1, 3.83, 20.95], [-4.31, 2.96, 20.43]], "largest_force_eV_per_A": 0.045}, "run_times": ["structure search with the learned potential PET-MAD and D3 (140 atoms): 208 s on 16 vCPUs (AMD EPYC).", "r²SCAN+rVV10 relaxation of a slab in our DFT code, 3 runs (60 to 140 atoms): 32 to 695 s each on 16 vCPUs (AMD EPYC).", "r²SCAN+rVV10 single point of a slab in our DFT code (140 atoms): 448 s on 60 vCPUs (Intel Xeon).", "r²SCAN+rVV10 single point of a slab in our DFT code, 2 runs (60 to 80 atoms): 35 to 105 s each on 16 vCPUs (AMD EPYC)."]}